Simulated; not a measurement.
{"formula": "RbHgSe", "space_group": "Pmm2", "property": "effective masses", "method": {"name": "r²SCAN+rVV10 without spin–orbit coupling or phonons, as the bare bands' conductivity masses, averaged over each edge's carriers at 300 K", "program": "The DFT code and BoltzTraP2 26.3.1", "known_error": "In our tests against HSE06 with spin–orbit coupling, r²SCAN's mean masses were 8% off for the electrons of 12 semiconductors and 13% off for the holes of nine, which were mostly too light."}, "notes": ["A carrier's mass is the harmonic mean over directions.", "The distance to the next band is the least at one k-point, among the states within 0.1 eV of the edge.", "Spin–orbit coupling on its heavy atoms can change the masses markedly.", "Coordinates of k are in the reciprocal axes of the conventional cell.", "The remaining notes are on the crystal's structure and ground state.", "The gap in r²SCAN+rVV10 is typically 20 to 30% too narrow, by our tests.", "With spin–orbit coupling a gap in r²SCAN+rVV10 is usually too narrow, so it needn't be nearer the real one than the gap without."], "caution": "Some of these results are doubtful; see the notes after them.", "values": {"electron_mass_mₑ": 0.52, "electron_masses_by_direction_mₑ": {"along b": 0.25, "along c": 0.95, "along a": 1.3}, "electron_density_of_states_mass_mₑ": 0.69, "effective_density_of_conduction_states_at_300_K_per_cm3": 1.4e+19, "conduction_bottom_at": "zone-boundary point k = (0, 0, 0.5)", "distance_to_the_next_conduction_band_eV": 0.65, "hole_mass_mₑ": 1.8, "hole_masses_by_direction_mₑ": {"along c": 1.6, "along b": 1.8, "along a": 1.9}, "hole_density_of_states_mass_mₑ": 2.4, "effective_density_of_valence_states_at_300_K_per_cm3": 9.5e+19, "valence_top_at": "zone-boundary point k = (0, 0.5, 0)", "distance_to_the_next_valence_band_eV": 0.0}, "structure": {"cell": {"a": 4.878, "b": 10.7, "c": 4.845}, "sites": [["Rb", "2g", 0, 0.2432, 0], ["Hg", "1c", 0.5, 0, 0.4892], ["Hg", "1d", 0.5, 0.5, 0.8297], ["Se", "2h", 0.5, 0.2277, 0.4965]], "relaxed_in": "r²SCAN+rVV10", "starting_structure": "a calculated one from the Alexandria database"}, "ground_state": {"method": "r²SCAN+rVV10", "program": "dft", "energy_above_hull_meV_per_atom": 126, "magnetic_order": "none"}, "notes_on_the_results": {"notes": ["HSE06 puts the valence top at zone-boundary point k = (0.5, 0.5, 0.5), so the holes' masses may differ from these.", "The remaining notes are on the crystal's structure and ground state.", "The crystal's relaxation moved far from the starting structure."]}, "run_times": {"this_property": ["r²SCAN+rVV10 single point with band energies (6 atoms, 48 k-points, bands at 48 k-points): 24 s on 4 vCPUs (Intel Xeon).", "r²SCAN+rVV10 single point with band energies, 5 runs (6 atoms, 48 k-points): from 6 s (bands at 135 k-points) to 27 s (bands at 320 k-points) on 16 vCPUs, summing to 76 s.", "BoltzTraP2, band interpolation and Boltzmann transport (6 atoms, 3 bands, 662 irreducible k-points): 15 s on 4 vCPUs (Intel Xeon).", "Together these used 23 vCPU-minutes."]}}